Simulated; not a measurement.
{"formula": "Mg2Co3MnS8", "space_group": "R-3m", "property": "Bader charges", "method": {"name": "r²SCAN, with Bader's analysis of the density", "program": "our DFT code", "known_error": "In our tests on over 100 crystals, our DFT code's and VASP's mean charges of an element differed by 0.01 e in the median, and by about 0.3 e at most, in perchlorates, where our DFT code's match a calculation with all the electrons."}, "notes": ["Sites are numbered by element in the order of the structure's list, and are given only where an element's atoms differ by 0.05 e or more.", "A Bader charge is not an oxidation state: in a salt it's usually smaller, and in an alloy it also counts how the atoms share the space.", "Our own script averages the atoms' charges, and gives any maximum of the density on a bond between two like atoms of a non-metal or metalloid to those atoms.", "Electrons between the atoms, as in an electride, count as an atom's unless the density has a maximum there.", "The remaining notes are on the crystal's structure and ground state.", "Without a U, r²SCAN can turn an insulating sulfide or selenide with moments into a metal, as r²SCAN did GaV₄S₈ in our tests, though most such metals had no gap in HSE06 either.", "r²SCAN can give a metal moments that are too large, or that the real one lacks, and can choose the wrong order."], "structure": {"cell": {"a": 6.977, "c": 17.209}, "sites": [["Mg", "6c", 0, 0, 0.3757], ["Co", "9d", 0.5, 0, 0.5], ["Mn", "3a", 0, 0, 0], ["S", "6c", 0, 0, 0.2328], ["S", "18h", 0.1492, 0.8508, 0.0942]], "relaxed_in": "r²SCAN", "starting_structure": "a calculated one from the Materials Project"}, "values": {"mean_charges_e": {"Mg": 1.66, "Co": 0.86, "Mn": 1.34, "S": -0.91}, "charges_of_unlike_sites_e": {"S1": -0.83, "S2": -0.93}, "mean_basin_volumes_Å3": {"Mg": 6.3, "Co": 9.5, "Mn": 10.0, "S": 23.8}}, "ground_state": {"method": "r²SCAN", "program": "our DFT code", "energy_above_hull_meV_per_atom": 99, "magnetic_order": "ferromagnetic"}, "run_times": {"this_property": ["Our DFT code, r²SCAN single point with Bader charges (14 atoms, 8×8×8 k-mesh, spin-polarised): 53 s on 16 vCPUs (AMD EPYC)."]}}